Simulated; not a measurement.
{"formula": "CdZn4Se5", "space_group": "R3m", "property": "point defect", "of": {"defect": "Li on Cd's site"}, "method": {"name": "r²SCAN supercell at one k-point, searched from several starting structures in PBEsol, corrected for its size, and set against HSE06's band edges", "program": "VASP 6.6.1, with our DFT code for the band edges and the permittivity, and pydefect 0.10.1 for the correction", "known_error": "Twenty-four acceptors' levels were 0.26 eV from measured ones on average, and mostly too deep, and localised holes were up to 0.8 eV too deep; formation energies were 0.5 eV off for Schottky and Frenkel pairs, nearly all in halides, and a like calculation of neutral oxygen vacancies was 0.8 eV off."}, "notes": ["Charges from +1 to −1 were calculated, in a supercell of 70 atoms whose images lie 10.7 Å apart. There, at one mean-value k-point, away from Γ, VASP relaxed eight defect structures with PBEsol, and then, with r²SCAN, the best at each charge that the defect held. A relaxation stops, often at its first step in the second functional, once it is predicted to gain under 4 meV more in the first or 8 meV in the second, and that gain is counted. One that runs out of steps may have up to 50 meV left. The size correction (after Kumagai and Oba) uses a static permittivity of 9.6 to 9.8 by axis.", "Only the nearest neighbours are listed, so longer bonds may be left out.", "The remaining notes are on the crystal's structure and ground state.", "The gap in r²SCAN is typically 20 to 30% too narrow, by our tests."], "caution": "Some of these results are doubtful; see the notes after them.", "structure": {"cell": {"a": 4.061, "c": 50.14}, "sites": [["Cd", "3a", 0, 0, 0], ["Zn", "3a", 0, 0, 0.1979], ["Zn", "3a", 0, 0, 0.4018], ["Zn", "3a", 0, 0, 0.5958], ["Zn", "3a", 0, 0, 0.7998], ["Se", "3a", 0, 0, 0.0526], ["Se", "3a", 0, 0, 0.2468], ["Se", "3a", 0, 0, 0.4507], ["Se", "3a", 0, 0, 0.6445], ["Se", "3a", 0, 0, 0.8487]], "relaxed_in": "r²SCAN", "starting_structure": "a calculated one from the Alexandria database"}, "values": {"host_band_gap_eV": 1.91, "stable_charges": [0, -1], "further_charges_may_be_stable": true, "transition_levels": [{"charges": "0/-1", "above_valence_band_eV": 0.27, "below_conduction_band_eV": 1.63}], "formation_energy_with_fermi_level_at_valence_band_top_eV": {"0": 0.49, "-1": 0.77}, "formation_energy_with_fermi_level_in_mid_gap_eV": -0.18, "growth_for_these_energies": {"favours_the_defect": "most", "chemical_potentials_from_elements_at_0_K_eV": {"Li": -2.14, "Cd": -1.53}, "in_equilibrium_with": ["the phases into which the crystal would decompose, in its place", "elemental Se", "solid CdSe from the Materials Project", "solid Li₂Se from the Materials Project"]}, "unpaired_electrons": {"0": 1, "-1": 0}}, "ground_state": {"method": "r²SCAN", "program": "our DFT code", "energy_above_hull_meV_per_atom": 17, "magnetic_order": "none"}, "notes_on_the_results": {"notes": ["Aligned by the mean electrostatic potential, HSE06's valence-band top lies 0.30 eV below r²SCAN's, and its conduction-band bottom 0.22 eV above r²SCAN's, whose gap is 1.39 eV with the supercell's settings. Unless it is said below, a deep level stays put while those edges move, so its depth changes by that edge's shift.", "At the level (0/−1) the hole is localised on a pair of Se that were 3.73 Å apart, though it is at the point of spreading. Its energy is taken from the orbital that it empties, in the distorted cell with that orbital filled, since r²SCAN would spread it out, and moves with the valence-band top from r²SCAN to HSE06. In our tests holes that spread this far over their neighbours came out 0.2 to 0.3 eV too deep in a cell of the usual size. So this acceptor may really be shallow. It isn't known whether the defect can turn positive, since no starting structure put a second hole into the first one's distortion.", "At a charge of −1, it has 4 Se at 2.44 to 2.53 Å, where Cd had 4 Se at 2.59 to 2.64 Å. At a charge of 0 the defect has the localised hole. It is shared by two Se, which close from 3.73 to 3.38 Å and hold 24% and 17% of its orbital.", "These energies put the crystal 17 meV per atom above its competing phases of other formulas, which is within the functional's error, so it is taken as level with them, which narrows the chemical potentials' range or fixes them.", "The following capture's numbers are only for information, and aren't settled, since the carrier is loosely trapped, and in GaN such a one's emission came out 0.8 eV too low. At a charge of 0 the defect can capture an electron from the conduction-band bottom, which frees 1.63 eV. The atoms then move, by 3.6 amu^½ Å in mass-weighted distance, and give 0.52 eV to phonons, so the emission peaks at 1.11 eV. Of that relaxation, 0.09 eV is the correction for the cell's size, mostly for the ions' polarisation beyond it. The motion and its forces are only those within the cell. By the forces that set off that motion, the phonons' mean energy is 30 meV, and so the Huang–Rhys factor is 17. That makes the band 0.30 eV wide at half its height in the cold, and 0.41 eV at 300 K. The two states' parabolas cross 0.58 eV up, which is the classical barrier to capture without light. Any error in HSE06's gap passes into these energies.", "With the Fermi level less than 1.14 eV below the conduction-band bottom its energy is below zero, so it would form until it had pushed the Fermi level back.", "The remaining notes are on the crystal's structure and ground state.", "Another structure of this formula, one from the Materials Project in space group I-4m2, lies 8 meV per atom below the crystal."]}, "run_times": {"this_property": ["Our DFT code, r²SCAN single point (10 atoms, 49 k-points): 9 s on 4 vCPUs (AMD EPYC).", "Our DFT code, HSE06 single point (10 atoms, 100 k-points): 84 s on 16 vCPUs (AMD EPYC).", "Our DFT code, r²SCAN single point with band energies (10 atoms, 100 k-points, bands at 4 k-points): 11 s on 4 vCPUs (AMD EPYC).", "Our DFT code, r²SCAN DFPT Γ-point phonons, permittivity and Born charges with their ground state (10 atoms, 121 k-points, further k-points of its own for the field's response): 79 s on 16 vCPUs (AMD EPYC).", "pydefect, finite-size charge corrections, 12 runs: 2 to 3 s each on 4 vCPUs (AMD EPYC), summing to 29 s.", "Its runs, timed or not, include those on the perfect crystal, and any on an element, but not those behind its hull of competing phases."]}}